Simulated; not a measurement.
{"formula": "CsNbO(SO4)2", "space_group": "Pnma", "property": "Bader charges", "method": {"name": "r²SCAN, with Bader's analysis of the density", "program": "our DFT code", "known_error": "In our tests on over 100 crystals, our DFT code's and VASP's mean charges of an element differed by 0.01 e in the median, and by about 0.3 e at most, in perchlorates, where our DFT code's match a calculation with all the electrons."}, "notes": ["Sites are numbered by element in the order of the structure's list, and are given only where an element's atoms differ by 0.05 e or more.", "A Bader charge is not an oxidation state: in a salt it's usually smaller, and in an alloy it also counts how the atoms share the space.", "Our own script averages the atoms' charges, and gives any maximum of the density on a bond between two like atoms of a non-metal or metalloid to those atoms.", "The remaining notes are on the crystal's structure and ground state.", "In a wide-gap oxide of Ti, V, Nb, Ta, Mo or W, the gap in r²SCAN is typically 0 to 15% below the measured edge of absorption, by our tests."], "structure": {"cell": {"a": 17.823, "b": 5.216, "c": 8.932}, "sites": [["Cs", "4c", 0.072, 0.25, 0.1535], ["Nb", "4c", 0.3151, 0.25, 0.0597], ["S", "4c", 0.0682, 0.25, 0.6267], ["S", "4c", 0.2979, 0.25, 0.4539], ["O", "4c", 0.0153, 0.25, 0.7485], ["O", "4c", 0.0394, 0.25, 0.477], ["O", "4c", 0.2649, 0.25, 0.3041], ["O", "4c", 0.3471, 0.25, 0.8809], ["O", "4c", 0.3785, 0.25, 0.4598], ["O", "8d", 0.1211, 0.0227, 0.6496], ["O", "8d", 0.2311, 0.5198, 0.0384]], "relaxed_in": "r²SCAN", "starting_structure": "a calculated one from the Materials Project"}, "values": {"mean_charges_e": {"Cs": 0.94, "Nb": 2.85, "S": 4.09, "O": -1.33}, "charges_of_unlike_sites_e": {"O1": -1.4, "O2": -1.4, "O3": -1.42, "O4": -0.87, "O5": -1.41, "O6": -1.35, "O7": -1.39}, "mean_basin_volumes_Å3": {"Cs": 37.5, "Nb": 9.7, "S": 3.6, "O": 16.7}}, "ground_state": {"method": "r²SCAN", "program": "our DFT code", "energy_above_hull_meV_per_atom": 0, "magnetic_order": "none"}, "run_times": {"this_property": ["Our DFT code, r²SCAN single point with Bader charges (52 atoms, 60 k-points): 47 s on 16 vCPUs (AMD EPYC)."]}}